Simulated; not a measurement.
{"formula": "MgInSn4", "space_group": "C2/m", "property": "relaxed structure and formation energy", "method": {"name": "r²SCAN", "program": "dft", "known_error": "On alloys and other crystals with few anions or none in our tests, it missed measured formation enthalpies by 0.05 eV per atom and volumes by 1.5% on average. Its competing phases and elements may have used any of our builds. Put on one zero, their energies agreed within 0.13 meV per atom in nine of ten, but about one magnetic run in fifty ended in another state."}, "notes": ["DFT took every step of the relaxation. No distortion of lower symmetry was looked for, except any that an order of spins or orbitals brings, so the crystal may be unstable against one.", "The values with spin–orbit coupling rest on a further run, with no atom moved. All the others leave it out.", "The hull is built from a list of measured and predicted phases of these elements, in the same method. Most of those were relaxed by a learned potential and then loosely by DFT, which in a few left the potential's cell as it was.", "The states at the Fermi level are averaged over about 0.1 eV.", "The formation energy is relative to hcp Mg, tetragonal In and grey Sn.", "Our list of phases has no other structure of this formula, so none was compared.", "r²SCAN puts grey tin, the reference for Sn, about 0.1 eV per atom too far below white tin, the metal (against the real difference in Mehl et al., arXiv:2010.07168). So a metal's formation energy can be about 0.1 eV too high for each Sn atom, as our fit to measured intermetallics also finds, with a wide scatter. That changes its energy above the hull only where elemental Sn is a competing phase."], "structure": {"cell": {"a": 6.917, "b": 12.065, "c": 4.262, "beta": 116.64}, "sites": [["Mg", "2a", 0, 0, 0], ["In", "2d", 0, 0.5, 0.5], ["Sn", "8j", 0.2483, 0.1603, 0.7466]], "relaxed_in": "r²SCAN", "before_relaxation": {"source": "a calculated one from the Alexandria database", "space_group": "C2/m", "cell": {"a": 7.533, "b": 11.885, "c": 4.258, "beta": 121.99}, "sites": [["Mg", "2a", 0, 0, 0], ["In", "2d", 0, 0.5, 0.5], ["Sn", "8j", 0.2474, 0.1549, 0.7476]]}}, "values": {"formation_energy_eV_per_atom": 0.069, "energy_above_hull_meV_per_atom": 134, "cohesive_energy_eV_per_atom": 2.79, "band_gap_eV": 0.0, "states_at_fermi_level_per_eV_per_atom": 0.46, "unenhanced_sommerfeld_coefficient_mJ_per_K2_per_mol_of_atoms": 1.09, "density_g_per_cm3": 6.41, "volume_Å3_per_atom": 26.49, "magnetic_order": "none", "formation_energy_with_spin_orbit_eV_per_atom": 0.069, "band_gap_with_spin_orbit_eV": 0.0, "states_at_fermi_level_with_spin_orbit_per_eV_per_atom": 0.46, "dimensions_of_bonding": 3, "is_polar": false, "nearest_neighbours_Å": {"Sn–Sn": 3.03, "In–Sn": 3.08, "Mg–Sn": 3.09}, "neighbours": {"Mg": "8 Sn (4 at 3.09 and 4 at 3.45 Å) and 2 In at 3.15 Å", "In": "8 Sn (4 at 3.08 and 4 at 3.47 Å) and 2 Mg at 3.15 Å", "Sn": "4 Sn at 3.03 to 3.17 Å, 2 In at 3.08 and 3.47 Å and 2 Mg at 3.09 and 3.45 Å"}, "lowest_mixture_of_other_formulas": [{"formula": "Sn", "share_of_atoms": 0.583}, {"formula": "Mg2Sn", "space_group": "Fm-3m", "share_of_atoms": 0.25, "formation_energy_eV_per_atom": -0.26, "structure_is_from": "the Materials Project"}, {"formula": "In", "share_of_atoms": 0.167}], "energy_above_that_mixture_meV_per_atom": 134}, "notes_on_the_results": {"notes": ["No moments survive from a start with parallel spins."]}, "run_times": {"relaxation_and_ground_state": ["The learned potential PET-MAD, first guess at the structure, which DFT may not use (6 atoms): 14 s on 4 vCPUs (AMD EPYC).", "r²SCAN single point, 7 runs (6 atoms): from 8 s (225 k-points, light settings) to 20 s (528 k-points) on 4 vCPUs (AMD EPYC), summing to 86 s.", "r²SCAN relaxation, 5 runs (6 atoms): from 8 s (240 k-points, 4 steps) to 34 s (588 k-points, 15 steps) on 16 vCPUs, summing to 87 s.", "r²SCAN relaxation, 2 runs (6 atoms): 12 s (90 k-points, 4 steps) and 28 s (112 k-points, 12 steps) on 4 vCPUs (AMD EPYC).", "r²SCAN single point with band energies (6 atoms, 280 k-points, bands at 366 k-points): 8 s on 16 vCPUs (AMD EPYC).", "r²SCAN single point with density of states (6 atoms, 135 k-points, 1,080-point k-mesh for the density of states): 29 s on 16 vCPUs (Intel Xeon).", "r²SCAN+SOC single point with density of states (6 atoms, 135 k-points, 1,080-point k-mesh for the density of states): 21 s on 16 vCPUs (AMD EPYC).", "Together these used 48 vCPU-minutes."]}}